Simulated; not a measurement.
{"step": "Si2H6* → SiH3SiH2* + H*", "face": "tetragonal WSi₂(112)", "about": "Part of a network of reactions for the thermal atomic layer deposition of WSi2 on itself. The slab was cut from the crystal at rev-vdW-DF2's lattice (a = 3.226, c = 7.858 Å), and is 8.4 Å thick, with its lowest 57% of atoms held and Si outermost. In rev-vdW-DF2 it had the lowest surface energy of 19 endings of 9 low-index faces that aren't polar, each in its smallest cell, at chemical potentials midway between those of the film's equilibria with its two neighbouring solids. In rev-vdW-DF2's tests of this slab with Cl, CO and an adatom, a finer k-mesh than the energies' moved an energy of adsorption by up to 0.005 eV (0.3%), a wider cell (where the site was the same) by 0.04 eV (2.4%), and more held layers by 0.09 eV (5.5%), where the percentages are of those energies' mean size. Its outer atoms shift off their symmetric places, in patterns that lie within 0.02 eV a cell of one another. The film is taken to be this form of the crystal, though it may grow in another, or be amorphous.", "method": "Plane-wave PAW DFT in our DFT code. rev-vdW-DF2 made the structures and vibrations, from starts that learned potentials proposed, and r²SCAN+rVV10, optB88-vdW and RPBE are single points on those structures. optB88-vdW is close kin to rev-vdW-DF2, so their agreement shows little, and RPBE has no dispersion, so it binds large fragments too weakly. A star marks what is adsorbed. Each fragment is alone in its cell on a clean face, where a film that grows is crowded and rough. Energies are electronic, with no zero-point energy unless they say so. The slab is W24Si60, with its lowest 48 atoms held, in a cell of 1.24 nm² by 25 Å, with a dipole correction. Its k-mesh is 2×2 shifted for structures and 3×3 for energies, which are extrapolated from a Gaussian smearing of 0.2 eV. Each energy had a search for lower electronic states. rev-vdW-DF2's also tested for a magnet, and the other methods have spin only where it found one. Wavenumbers are with the slab held still, so by the reduced mass the stretch of a bond to one of its atoms is too low, by up to about half where that atom is much the lighter. Reactants and products are each at their lowest found, and apart, from runs that aren't among those timed here. For a metal complex that any cycle doses, a whole silane, H2, O2, O3 and N2O, that is only among the forms in which it lands from the gas. Free molecules and solids were relaxed in rev-vdW-DF2 too, in cells and meshes of their own, and each method has one cutoff for them and the slab. Atoms count as bonded within 1.22 times the sum of their covalent radii plus 0.1 Å, and hollows of different stacking aren't told apart.", "search": "The learned potential PET-MAD began 18 scans and 40 guesses with the bonds half made, and refined the lowest, which it also tried at 24 other places. Another learned potential climbed from 32 copies of the lowest tops. DFT tried 4 of the lowest paths, and a lower one may exist. Moves between sites and conformers are taken to be faster than the step. One calculator jumped between all these structures, which is the likely cause of any warning on its trajectory's energy.", "known_errors": ["Against 15 barriers of small molecules on Ru, Rh, Ir and NiAl, derived from measurements (three are those of functionals that match molecular beams, one of them RPBE), the mean absolute error was 0.41 eV (46% of the mean size) in rev-vdW-DF2, 0.50 (55%) in r²SCAN+rVV10, 0.35 (39%) in optB88-vdW and 0.16 (18%) in RPBE. On average rev-vdW-DF2 put the 7 from the gas 0.56 eV (77%) too low, the 5 splittings on the surface 0.29 eV (31%) too low and the 3 recombinations 0.28 eV (22%) too high. In rev-vdW-DF2, 29 differences between them of over 0.2 eV (0.87 on average) were 58% off, and 86% had the right sign. So rev-vdW-DF2 missed our pass mark (0.2 eV and 25%, with differences under 50% off and 85% right in sign). RPBE met it. Trends between faces are barely tested. No measured case had a halogen, a precursor or a large ligand, or was on Mo or a silicide.", "A random 162 steps were searched again on PET-MAD alone, about three times as hard and from another seed. In rev-vdW-DF2 its top was over 0.1 eV lower (about 14% of a typical barrier) in 24, and that much higher in 11. Only 10 of the lower ones were converged saddles that lead to the products, and those were at most 0.5 eV lower.", "As a test of the program alone, VASP made r²SCAN+rVV10 single points on the same structures for 1099 steps of smaller fragments without spin. Its barriers differed from our DFT code's by a mean 0.004 eV (0.6% of their mean size), and by at most 0.03."], "outcome": "The top is a saddle that was converged on DFT's forces, with a negative curvature along its mode. DFT relaxations from its two sides gave the structures before and after it. Those could stop at 0.05 eV/Å, so either may be a shelf and no true minimum.", "top_above_the_reactants_eV": {"rev-vdW-DF2": 0.28, "r²SCAN+rVV10": 0.3, "optB88-vdW": 0.38, "RPBE": 0.4, "range": "0.12 eV, 35% of their mean size (0.10 eV without RPBE)"}, "top_above_the_free_molecule_eV": {"rev-vdW-DF2": -0.11, "r²SCAN+rVV10": -0.08, "optB88-vdW": -0.09, "RPBE": 0.61, "range": "0.72 eV, 324% of their mean size (0.03 eV without RPBE)", "signs": "differ, but only by RPBE's"}, "reaction_energy_eV": {"rev-vdW-DF2": -1.25, "r²SCAN+rVV10": -1.44, "optB88-vdW": -1.22, "RPBE": -1.25, "range": "0.22 eV, 17% of their mean size (0.22 eV without RPBE)", "signs": "agree"}, "rates": {"about": "By transition-state theory, at kT/h over the highest in free energy of the top and the two sides, with no tunnelling, diffusion or count of equivalent paths. Where two fragments meet, a constant is per site, and is to be multiplied by both coverages. The adsorbate's atoms vibrate harmonically on a rigid slab, with imaginary modes and those under 50 cm⁻¹ raised to that, which understates the entropy of what is loosely bound.", "°C": [200, 300, 400], "forward": {"rev-vdW-DF2_zero_point_change_to_the_top_eV": -0.09, "rev-vdW-DF2_prefactor_over_the_top_at_300_°C_per_s": "5.3e+11", "log10_rate_constant_per_s": {"rev-vdW-DF2": [9.7, 10.0, 10.3], "r²SCAN+rVV10": [9.5, 9.9, 10.2], "optB88-vdW": [8.7, 9.2, 9.6], "RPBE": [8.4, 9.0, 9.4], "range": [1.3, 1.0, 0.9], "range_without_RPBE": [1.0, 0.8, 0.7]}}, "backward": {"rev-vdW-DF2_zero_point_change_to_the_top_eV": -0.08, "rev-vdW-DF2_prefactor_over_the_top_at_300_°C_per_s": "4.5e+12", "log10_rate_constant_per_s": {"rev-vdW-DF2": [-2.8, -0.1, 1.8], "r²SCAN+rVV10": [-5.0, -1.9, 0.3], "optB88-vdW": [-3.5, -0.7, 1.3], "RPBE": [-4.1, -1.2, 0.9], "range": [2.2, 1.8, 1.5], "range_without_RPBE": [2.2, 1.8, 1.5]}}, "from_the_gas": {"about": "Of an ideal gas that is trapped at every collision, and then either leaves or takes this step, on 15 sites a nm².", "collisions_per_site_and_s_at_10_Pa": [10000.0, 9300.0, 8600.0], "log10_chance_per_collision": {"rev-vdW-DF2": [-1.7, -1.9, -2.0], "r²SCAN+rVV10": [-2.0, -2.2, -2.2], "optB88-vdW": [-2.0, -2.1, -2.2], "RPBE": [-9.4, -8.2, -7.4], "range": [7.7, 6.3, 5.4], "range_without_RPBE": [0.3, 0.3, 0.2]}}}, "in_rev-vdW-DF2": {"apart": {"Si2H6*": "no bond to the slab", "H*": "H to 1 Si", "SiH3SiH2*": "Si to 1 Si"}, "along_the_path": {"before": {"eV_against_the_top_on_the_structures_mesh": -0.3, "parting_Si1–H3_Å": 1.5, "bonded": "no bond to the slab"}, "top": {"eV_against_the_top_on_the_structures_mesh": 0.0, "parting_Si1–H3_Å": 1.6, "bonded": "Si to 1 Si; H to 1 Si"}, "after": {"eV_against_the_top_on_the_structures_mesh": -0.66, "parting_Si1–H3_Å": 2.83, "bonded": "Si to 1 Si; H to 1 Si"}}, "at_the_top": {"bonds_to_the_slab_Å": {"Si1–Si(s)": [2.88], "H3–Si(s)": [1.9]}, "own_bonds_Å": {"Si1–H2": 1.51, "Si1–H3": 1.6, "Si1–H4": 1.57, "Si1–Si5": 2.35, "Si5–H6": 1.49, "Si5–H7": 1.5, "Si5–H8": 1.5}, "bader_charge_e": -0.19, "bader_charges_e": {"Si1": 1.56, "H2": -0.63, "H3": -0.59, "H4": -0.59, "Si5": 1.99, "H6": -0.66, "H7": -0.64, "H8": -0.64}, "work_function_eV": {"clean": 4.63, "with_it": 4.5}, "largest_move_of_a_slab_atom_Å": 0.33, "wavenumbers_cm-1": "185i 30 62 84 90 123 365 384 422 438 557 600 701 831 879 899 903 964 1290 1458 2061 2130 2143 2149", "structure_Å": "Si1 0.00 0.00 2.26; H2 0.61 0.70 3.45; H3 -0.76 1.27 1.64; H4 1.27 -0.73 1.67; Si5 -1.58 -1.55 3.04; H6 -2.23 -2.32 1.94; H7 -0.90 -2.52 3.96; H8 -2.63 -0.82 3.81; Si(s) -0.60 -0.62 -0.48; Si(s) -1.40 2.01 0.01"}}, "notes": ["Si2H6* is taken as it lands from the gas, with no full bond from its Si to the slab. A form with one may be much lower, and may be the one in which it lands on another face.", "In RPBE the reactant lies above the free molecule at this structure, so that method's rates here mean little."], "run_times": ["a search for a fragment's poses with the learned potential PET-MAD (92 atoms): 310 s on 16 vCPUs (AMD EPYC).", "a search for a step's saddles with the learned potential PET-MAD (92 atoms): 1,399 s on 16 vCPUs (AMD EPYC).", "rev-vdW-DF2 search for a saddle and its ends in our DFT code, with the learned potential PET-MAD choosing the steps, 2 runs (92 atoms): 633 to 1,238 s each on 16 vCPUs (AMD EPYC).", "rev-vdW-DF2 relaxation of a slab in our DFT code (84 atoms): 26 s on 16 vCPUs (AMD EPYC).", "rev-vdW-DF2 single point on a slab in our DFT code, with a search for lower electronic states, 3 runs (84 to 92 atoms): 16 to 287 s each on 16 vCPUs (AMD EPYC).", "r²SCAN+rVV10 single point on a slab in our DFT code, with a search for lower electronic states, 2 runs (84 to 92 atoms): 82 to 117 s each on 16 vCPUs (AMD EPYC).", "optB88-vdW single point on a slab in our DFT code, with a search for lower electronic states, 2 runs (84 to 92 atoms): 29 to 49 s each on 16 vCPUs (AMD EPYC).", "RPBE single point on a slab in our DFT code, with a search for lower electronic states, 2 runs (84 to 92 atoms): 19 to 36 s each on 16 vCPUs (AMD EPYC).", "searches for saddles and their ends with a learned potential, and not DFT (92 atoms): 20 s on one shared H100.", "rev-vdW-DF2 force constants of an adsorbate by finite differences in our DFT code, 2 runs (92 atoms): 370 to 505 s each on 16 vCPUs (AMD EPYC)."]}